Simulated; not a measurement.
{"formula": "Pb4SeS3", "space_group": "Cmmm", "property": "effective masses", "method": {"name": "r²SCAN+rVV10 without spin–orbit coupling or phonons, as the bare bands' conductivity masses, averaged over each edge's carriers at 300 K", "program": "The DFT code and BoltzTraP2 26.3.1", "known_error": "In our tests on two lead chalcogenides, of whose gaps spin–orbit coupling takes much, masses without it were about four times the measured ones or more."}, "notes": ["A carrier's mass is the harmonic mean over directions.", "The distance to the next band is the least at one k-point, among the states within 0.1 eV of the edge.", "Coordinates of k are in the reciprocal axes of the conventional cell.", "The remaining notes are on the crystal's structure and ground state.", "Without spin–orbit coupling, the gap in r²SCAN+rVV10 of a compound of Pb, Bi or Po can be far wider than the real one, as it is in PbTe and Bi₂Te₃.", "With spin–orbit coupling a gap in r²SCAN+rVV10 is usually too narrow, so it needn't be nearer the real one than the gap without."], "caution": "Some of these results are doubtful; see the notes after them.", "structure": {"cell": {"a": 8.473, "b": 11.985, "c": 4.237}, "sites": [["Pb", "4g", 0.2437, 0, 0], ["Pb", "4j", 0, 0.247, 0.5], ["Se", "2c", 0.5, 0, 0.5], ["S", "2d", 0, 0, 0.5], ["S", "4e", 0.25, 0.25, 0]], "relaxed_in": "r²SCAN+rVV10", "starting_structure": "a calculated one from the Alexandria database"}, "values": {"electron_mass_mₑ": 0.19, "electron_masses_by_direction_mₑ": {"along b": 0.18, "along a": 0.19, "along c": 0.2}, "electron_density_of_states_mass_mₑ": 0.27, "effective_density_of_conduction_states_at_300_K_per_cm3": 3.5e+18, "conduction_bottom_at": "zone-boundary point k = (0, 1, 0.5)", "distance_to_the_next_conduction_band_eV": 0.06, "hole_mass_mₑ": 0.16, "hole_masses_by_direction_mₑ": {"along c": 0.15, "along a": 0.15, "along b": 0.18}, "hole_density_of_states_mass_mₑ": 0.24, "effective_density_of_valence_states_at_300_K_per_cm3": 2.9e+18, "valence_top_at": "Γ", "distance_to_the_next_valence_band_eV": 0.03}, "ground_state": {"method": "r²SCAN+rVV10", "program": "dft", "energy_above_hull_meV_per_atom": 5, "magnetic_order": "none"}, "notes_on_the_results": {"notes": ["Spin–orbit coupling, which is left out, takes much of HSE06's gap, so the real masses may be far from these, and even several times lighter.", "The valence band comes within 0.02 eV of its top at the zone-boundary point k = (0, 1, 0.5) too.", "Spin–orbit coupling may invert these bands, which would make these masses false."]}, "run_times": {"this_property": ["r²SCAN+rVV10 single point with band energies (8 atoms, 120 k-points, bands at 54 k-points): 19 s on 4 vCPUs (Intel Xeon).", "r²SCAN+rVV10 single point with band energies, 5 runs (8 atoms, 120 k-points): from 4 s (bands at 228 k-points) to 14 s (bands at 320 k-points) on 16 vCPUs, summing to 48 s.", "BoltzTraP2, band interpolation and Boltzmann transport (8 atoms, 4 bands, 699 irreducible k-points): 21 s on 4 vCPUs (Intel Xeon).", "Together these used 15 vCPU-minutes."]}}